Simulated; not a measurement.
{"formula": "MnInCrSe3", "space_group": "Cmcm", "property": "electric field gradients and quadrupole couplings", "method": {"name": "r²SCAN", "program": "dft", "known_error": "In our tests on 74 crystals, none a known magnet or with a U, 83 quadrupole couplings lay typically 10% from the measured ones, but small ones can be far off, and in four salts with nearly degenerate d orbitals Fe's Mössbauer splittings were mostly 1.6 to 3 times too large."}, "notes": ["The gradients are for atoms at rest. Vzz is the tensor's principal value of largest size. A coupling is the size of eQVzz/h, for the isotope's tabulated quadrupole moment Q (Stone, IAEA, INDC(NDS)-0833, 2021). A site's number counts its element's sites in the structure's order.", "Spin–orbit coupling is left out, which can move the gradients at and beside In. In our tests it moved some heavy elements' by next to nothing, and Bi's in Bi₂Se₃ by over half.", "The gradients are those of the magnetic state, whose order, uneven filling of the orbitals or slight distortion can give a site a gradient or an asymmetry that the structure's symmetry forbids. Where it makes a site's atoms differ, the largest is given. An NQR line leaves out the hyperfine field of that order, which would split it.", "The remaining notes are on the crystal's structure and ground state.", "Without a U, r²SCAN can turn an insulating sulfide or selenide with moments into a metal, as r²SCAN did GaV₄S₈ in our tests, though most such metals had no gap in HSE06 either.", "r²SCAN can give a metal moments that are too large, or that the real one lacks, and can choose the wrong order."], "caution": "Some of these results are doubtful; see the notes after them.", "values": {"sites": {"Mn": {"Vzz_1e21_V_per_m2": -5.0, "asymmetry": 0.21, "isotope": "55Mn", "quadrupole_coupling_size_MHz": 39.9, "highest_NQR_line_MHz": 11.9}, "In": {"Vzz_1e21_V_per_m2": -6.14, "asymmetry": 0.08, "Vzz_axis": "along b", "isotope": "115In", "quadrupole_coupling_size_MHz": 115, "highest_NQR_line_MHz": 19.1}, "Cr": {"Vzz_1e21_V_per_m2": 2.21, "asymmetry": 0.07, "isotope": "53Cr", "quadrupole_coupling_size_MHz": 8.03, "highest_NQR_line_MHz": 4.02}, "Se1": {"Vzz_1e21_V_per_m2": -8.88, "asymmetry": 0.09}, "Se2": {"Vzz_1e21_V_per_m2": 3.69, "asymmetry": 0.52}}}, "structure": {"cell": {"a": 3.807, "b": 13.265, "c": 10.376}, "sites": [["Mn", "4c", 0, 0.4179, 0.25], ["In", "4c", 0, 0.7264, 0.25], ["Cr", "4a", 0, 0, 0], ["Se", "4c", 0, 0.0472, 0.25], ["Se", "8f", 0, 0.37, 0.0221]], "relaxed_in": "r²SCAN", "starting_structure": "a calculated one from the Open Quantum Materials Database"}, "ground_state": {"method": "r²SCAN", "program": "dft", "energy_above_hull_meV_per_atom": 105, "magnetic_order": "ferrimagnetic"}, "notes_on_the_results": {"notes": ["By Löwdin's projections, In's p orbital along the axis of Vzz holds 0.51 electrons, and the two across it 0.39 each on average. These counts move charge from anions to cations, so they compare only between sites with like neighbours, and to about 0.03 electron. In our tests an imbalance of under 0.2 electron followed the gradient poorly.", "At Mn, Cr, Se1 and Se2, a coarser mesh of k-points may change the gradient by up to a quarter, or by 0.04 × 10²¹ V/m² where it is small.", "The remaining notes are on the crystal's structure and ground state.", "The crystal's relaxation moved far from the starting structure."]}, "run_times": {"this_property": ["r²SCAN single point with electric field gradients, 2 runs (12 atoms, spin-polarised): 64 s (432 k-points) and 79 s (800 k-points) on 16 vCPUs (AMD EPYC).", "r²SCAN single point (12 atoms, 432 k-points, spin-polarised): 68 s on 16 vCPUs (AMD EPYC).", "Together these used 56 vCPU-minutes."]}}